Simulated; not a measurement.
{"formula": "ScInO3", "space_group": "Pnma", "property": "quasiparticle band gap", "method": {"name": "G₀W₀ from r²SCAN, without phonons or spin–orbit coupling, but for the values that name the coupling", "program": "dft", "known_error": "In our tests on 25 oxides such as SnO₂, CaO and LaAlO₃, G₀W₀ from r²SCAN missed 12 measured band gaps by 0.4 eV on average, either way, and lay 0.3 above 13 edges of absorption."}, "notes": ["For the gap with spin–orbit coupling, each band edge is moved as the coupling moves it in r²SCAN.", "Excitons absorb light below this gap: by some tens of meV in a covalent semiconductor, by up to several tenths of an eV in an oxide, and by 1 to 4 eV where molecular ions or separate groups, such as NO₂⁻ or VO₄³⁻, hold them.", "The DFT code gives the quasiparticle levels, and our own scripts extrapolate them in plane waves and k-points and interpolate them onto a denser mesh of k-points."], "caution": "The crystal's structure or ground state is in some doubt; see the notes after the results.", "structure": {"cell": {"a": 5.539, "b": 8.197, "c": 5.263}, "sites": [["Sc", "4c", 0.0527, 0.25, 0.4791], ["In", "4a", 0, 0, 0], ["O", "4c", 0.4036, 0.25, 0.6642], ["O", "8d", 0.1839, 0.5872, 0.6797]], "relaxed_in": "r²SCAN", "starting_structure": "a guess, made by putting other elements into a known structure and scaling its cell"}, "values": {"band_gap_eV": 4.85, "gap_type": "direct", "valence_top_at": "Γ", "conduction_bottom_at": "Γ", "least_direct_gap_eV": 4.85, "numerical_error_eV": 0.07, "quasiparticle_weight_at_valence_top": 0.78, "quasiparticle_weight_at_conduction_bottom": 0.83, "gap_between_the_same_states_in_r²SCAN_eV": 3.58, "gap_between_the_same_states_with_bare_exchange_eV": 12.2, "band_gap_with_spin_orbit_eV": 4.85, "least_direct_gap_with_spin_orbit_eV": 4.85}, "ground_state": {"method": "r²SCAN", "program": "dft", "energy_above_hull_meV_per_atom": 141, "band_gap_eV": 3.58, "magnetic_order": "none"}, "notes_on_the_results": {"notes": ["On 32 k-points, with the screening and the empty bands cut off at 100 eV, G₀W₀'s gap is an unconverged 4.50 eV. Extrapolating the mesh, from 16 and 32 points, changes that by −0.01 eV. Extrapolating the basis, by runs with harder PAW files and cutoffs of up to 260 eV on a coarser mesh, and by a remainder that is fitted to higher cutoffs in small cells, changes it by +0.36 eV. The numerical error is about ±0.07 eV, mostly from the basis.", "Spin–orbit coupling changes r²SCAN's gap by under 0.02 eV.", "The remaining notes are on the crystal's structure and ground state.", "Another structure of this formula, one from OQMD in space group R-3, lies 103 meV per atom below the crystal."]}, "run_times": {"this_property": ["G₀W₀@r²SCAN quasiparticle energies with their ground state, 4 runs (20 atoms): from 18 s (2 k-points, 627 bands, 100 eV screening cutoff) to 2.1 min (16 k-points, 627 bands, 100 eV screening cutoff) on 4 vCPUs (Intel Xeon), summing to 4.6 min.", "G₀W₀@r²SCAN quasiparticle energies with their ground state, 2 runs (20 atoms): 20 s (2 k-points, 2,375 bands, 260 eV screening cutoff) and 77 s (32 k-points, 627 bands, 100 eV screening cutoff) on 16 vCPUs.", "r²SCAN single point with band energies (20 atoms, 36 k-points, bands at 6 k-points): 10 s on 4 vCPUs (Intel Xeon).", "r²SCAN+SOC single point with band energies (20 atoms, 36 k-points, with a search for the band edges over many further k-points): 7 s on 16 vCPUs (AMD EPYC).", "Together these used 47 vCPU-minutes."]}}